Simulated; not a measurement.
{"formula": "Ba3SrZn2W2O12", "space_group": "R3m", "property": "point defect", "of": {"defect": "F on O's site", "site": ["O", "9b", 0.1748, 0.8252, 0.5806]}, "method": {"name": "r²SCAN supercell at one k-point, searched from several starting structures in PBEsol, corrected for its size, and set against HSE06's band edges", "program": "VASP 6.6.1, with our DFT code for the band edges and the permittivity, and pydefect 0.10.1 for the correction"}, "notes": ["Only the nearest neighbours are listed, so longer bonds may be left out. In such a compound of W, HSE06's gap may be too wide as well as too narrow, and the levels' depths err with it. The edges' error also passes into the formation energies of charged states, and of those with a shallow or localised carrier.", "The remaining notes are on the crystal's structure and ground state.", "In a wide-gap oxide of Ti, V, Nb, Ta, Mo or W, the gap in r²SCAN is typically 0 to 15% below the measured edge of absorption, by our tests."], "caution": "Some of these results are doubtful; see the notes after them.", "structure": {"cell": {"a": 5.716, "c": 27.984}, "sites": [["Ba", "3a", 0, 0, 0], ["Ba", "3a", 0, 0, 0.2499], ["Ba", "3a", 0, 0, 0.4997], ["Sr", "3a", 0, 0, 0.7498], ["Zn", "3a", 0, 0, 0.1246], ["Zn", "3a", 0, 0, 0.6251], ["W", "3a", 0, 0, 0.3756], ["W", "3a", 0, 0, 0.8739], ["O", "9b", 0.1576, 0.8424, 0.8339], ["O", "9b", 0.1599, 0.8401, 0.3362], ["O", "9b", 0.1745, 0.8255, 0.0816], ["O", "9b", 0.1748, 0.8252, 0.5806]], "relaxed_in": "r²SCAN", "starting_structure": "a calculated one from the Materials Project"}, "values": {"host_band_gap_eV": 4.48, "stable_charges": [1, 0], "further_charges_may_be_stable": true, "transition_levels": [{"charges": "+1/0", "above_valence_band_eV": 3.67, "below_conduction_band_eV": 0.82, "kind": "electron localised at the defect"}], "formation_energy_with_fermi_level_at_valence_band_top_eV": {"+1": -2.49, "0": 1.18}, "formation_energy_with_fermi_level_in_mid_gap_eV": -0.24, "growth_for_these_energies": {"favours_the_defect": "most", "chemical_potentials_from_elements_at_0_K_eV": {"F": -4.76, "O": -3.27}, "in_equilibrium_with": ["the phases into which the crystal would decompose, in its place", "elemental Zn", "solid Sr₂ZnWO₆ from the Materials Project", "solid SrF₂ from the Materials Project", "solid SrWO₄ from the Materials Project"]}, "unpaired_electrons": {"+1": 0, "0": 1}, "capture_of_a_carrier": {"charge_before": 0, "captures": "hole", "zero_phonon_line_eV": 3.67, "relaxation_energy_eV": 0.99, "mean_phonon_energy_meV": 75, "huang_rhys_factor": 13.2, "classical_barrier_to_nonradiative_capture_eV": 1.81, "emission_peak_if_radiative_eV": 2.68, "emission_width_at_300_K_eV": 0.68}}, "ground_state": {"method": "r²SCAN", "program": "our DFT code", "energy_above_hull_meV_per_atom": 6, "magnetic_order": "none"}, "notes_on_the_results": {"notes": ["Charges from +1 to −1 were calculated, in a supercell of 60 atoms whose images lie 9.9 Å apart. There, at one mean-value k-point, away from Γ, VASP relaxed ten defect structures with PBEsol, and then, with r²SCAN, the best at each charge that the defect held. A relaxation stops, often at its first step in the second functional, once it is predicted to gain under 4 meV more in the first or 8 meV in the second, and that gain is counted. One that runs out of steps may have up to 50 meV left. The size correction (after Kumagai and Oba) uses a static permittivity of 34 to 36 by axis. Of three sites it is on the one that is lowest at a charge of +1, by 0.01 and 0.02 eV in PBEsol. Its other charges were started only there, and on another site its levels may differ. Of the four sites that O has, only three were calculated.", "Aligned by the mean electrostatic potential, HSE06's valence-band top lies 0.83 eV below r²SCAN's, and its conduction-band bottom 0.35 eV above r²SCAN's, whose gap is 3.31 eV with the supercell's settings. These values leave out spin–orbit coupling, which narrows the ground state's gap by 0.09 eV. Unless it is said below, a deep level stays put while those edges move, so its depth changes by that edge's shift.", "At the level (+1/0) the electron is localised on a single W (one with 1 F and 5 O neighbours). Its energy is taken from the orbital that it fills, in the distorted cell with that orbital empty, since r²SCAN would spread it out, and moves with the conduction-band bottom from r²SCAN to HSE06. It isn't known whether the defect can turn negative, since no starting structure put a second electron into the first one's distortion.", "At a charge of +1, it has 1 W at 2.19 Å, 1 Zn at 2.21 Å and 4 Ba at 2.87 Å, where O had 1 W at 1.93 Å, 1 Zn at 2.13 Å and 4 Ba at 2.86 Å. At a charge of 0 the defect has the localised electron. 70% of its orbital is on one W, with 24% in all on three O nearby. The W's 5 bonds to O, of 1.81 to 1.91 Å, lengthen by between 0.00 and 0.10 Å, and its bond to F, of 2.19 Å, hardly changes.", "These energies put the crystal 6 meV per atom above its competing phases of other formulas, which is within the functional's error, so it is taken as level with them, which narrows the chemical potentials' range or fixes them.", "At a charge of 0 the defect can capture a hole from the valence-band top, which frees 3.67 eV. The atoms then move, by 2.2 amu^½ Å in mass-weighted distance, and give 0.99 eV to phonons, so the emission peaks at 2.68 eV. Of that relaxation, 0.37 eV is the correction for the cell's size, mostly for the ions' polarisation beyond it. The motion and its forces are only those within the cell. By the forces that set off that motion, the phonons' mean energy is 75 meV, and so the Huang–Rhys factor is 13. That makes the band 0.64 eV wide at half its height in the cold, and 0.68 eV at 300 K. The two states' parabolas cross 1.8 eV up, which is the classical barrier to capture without light. Any error in HSE06's gap passes into these energies. Stiff modes rule the phonons' mean energy, so the Huang–Rhys factor is a lower bound. The hole is taken from its band's edge, though by this method it first traps itself in this crystal, by 0.55 eV, which would lower the zero-phonon line by as much. In our tests in GaN, this method's emission peaks were 0.15 to 0.9 eV too low.", "At a charge of −1 the extra electrons spread widely from each of the search's usual starting structures that settled in PBEsol, whose conduction band lies too low. A DX centre isn't ruled out.", "By this method an electron also traps itself in the perfect crystal, by 0.46 eV, so no more than the rest of its depth binds it to the defect.", "F₂ and O₂ are taken as no richer than at 1000 K and 1 bar, and all else is at 0 K. With the Fermi level less than 2.49 eV above the valence-band top its energy is below zero, so it would form until it had pushed the Fermi level back."], "on_the_method": {"known_error": "Twenty donors' levels were 0.15 eV from measured ones on average, but the seven deeper than 0.1 eV were 0.4 off and the worst 1.4; formation energies were 0.5 eV off for Schottky and Frenkel pairs, nearly all in halides, and a like calculation of neutral oxygen vacancies was 0.8 eV off."}}, "run_times": {"this_property": ["Our DFT code, r²SCAN single point (20 atoms, 32 k-points): 15 s on 4 vCPUs (Intel Xeon).", "Our DFT code, HSE06 single point with band energies (20 atoms, 25 k-points, bands at 3 k-points): 63 s on 16 vCPUs (AMD EPYC).", "Our DFT code, r²SCAN single point with band energies (20 atoms, 108 k-points, bands at 4 k-points): 24 s on 4 vCPUs (Intel Xeon).", "Our DFT code, r²SCAN DFPT Γ-point phonons, permittivity and Born charges with their ground state (20 atoms, 32 k-points, further k-points of its own for the field's response): 41 s on 16 vCPUs (AMD EPYC).", "pydefect, finite-size charge corrections, 12 runs: 2 to 3 s each on 4 vCPUs, summing to 28 s.", "Its runs, timed or not, include those on the perfect crystal, and any on an element, but not those behind its hull of competing phases."]}}